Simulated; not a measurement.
{"formula": "BaNiSi", "space_group": "Cmce", "property": "optical response and colour of a metal", "method": {"name": "r²SCAN", "program": "dft", "known_error": "In our tests on 21 metals, its reflectance near 633 nm missed the measured one by 4 percentage points in the median, but by 19 to 28 in copper, TiN and AuAl₂, and in an earlier test by 38 in VN."}, "notes": ["The spectrum is that of independent particles, without local fields or spin–orbit coupling. The free electrons' damping isn't calculated, but taken as 0.1 eV. The transitions between bands are smeared by 0.1 eV, and their lifetimes, which would smooth peaks and dips, are left out.", "A reflectance is a flat surface's at normal incidence, and the colour is that of its mirror reflection in daylight. They and ε are means over polarisations. The film is free-standing and has that mean ε, and the sunlight is AM1.5G. The sphere is far smaller than the wavelength, and a value for a range is a mean over photon energy.", "The lowest plasmon is taken as the first energy at which ε₁ rises through zero with an ε₂ under 2, or under 5 if that zero is sharp. The strongest peak of energy loss can lie far higher. Over 8 eV ε₁ often grazes zero, so the plasmon can be many eV wide, and another zero could have counted. Its energy hasn't been tested against measurement."], "values": {"unscreened_plasma_energy_of_free_electrons_eV": 2.98, "least_unscreened_plasma_energy_over_polarisations_eV": 1.76, "polarisation_of_plasmon_and_onset": "along c", "lowest_plasmon_eV": 11.03, "interband_onset_eV": null, "reflectance_percent": {"450 nm": 36, "550 nm": 46, "633 nm": 48, "650 nm": 48}, "permittivity_at_633_nm": {"ε1": -1.1, "ε2": 11}, "interband_ε2": {"0.5 eV": 30, "0.75 eV": 11, "1 eV": 19, "1.25 eV": 24, "1.5 eV": 16, "2 eV": 11, "3 eV": 6.5, "5 eV": 6.4}, "plasmonic_quality_−ε1/ε2_at_633_nm": 0.1, "colour_CIELAB": {"L*": 73, "a*": 1, "b*": 11, "C*": 11}, "sunlight_absorbed_by_an_opaque_piece_percent": 53, "daylight_through_a_10_nm_film_percent": 45, "width_of_hyperbolic_range_eV": 0.0, "absorption_of_a_small_sphere_in_water_um2_per_um3": {"400 to 700 nm": 24, "700 to 1350 nm": 5.7}, "mean_interband_ε2_from_800_to_2500_nm": 18}, "structure": {"cell": {"a": 10.244, "b": 7.551, "c": 7.543}, "sites": [["Ba", "8d", 0.1899, 0, 0], ["Ni", "8f", 0, 0.1196, 0.3802], ["Si", "8f", 0, 0.1731, 0.6733]], "relaxed_in": "r²SCAN", "starting_structure": "a guess, made by putting other elements into another crystal's structure, and relaxing or resizing it with learned potentials"}, "ground_state": {"method": "r²SCAN", "program": "dft", "energy_above_hull_meV_per_atom": 7, "magnetic_order": "none"}, "notes_on_the_results": {"notes": ["The free electrons' plasma energy is 2.98 eV (1.8 along a, 3.4 along b and 3.4 along c). The plasmon is given for light polarised along c, where the crystal conducts best. That polarisation's ε₁ first rises through zero at 0.82 eV, but with an ε₂ of 16 that is too damped to count as a plasmon. The lowest zero that is sharp, or has little loss, is the plasmon at 11.03 eV.", "Up to 8 eV, the mean ε₂ of the transitions between bands has a local peak of 24 at 1.2 eV. For light polarised along c, the ε₂ of the transitions between bands is already over 1 at 0.3 eV, the lowest energy that is looked at, so no onset is given. A clear window, in which it stays under 1 just above the plasmon, is looked for only where the plasmon lies under 5 eV.", "At 633 nm, by axis, ε is 7.5 + 7.2i along a, −5.4 + 13i along b and −5.4 + 13i along c. Depending on the polarisation, it reflects 31% along a, 57% along b and 57% along c, a contrast of 26 points.", "Between 0.5 and 5 eV, a small sphere of it in water absorbs with its most prominent peak at 2.84 eV, where its cross-section for each volume is 33 μm² per μm³ and ε is −0.66 + 6.1i for the polarisation that absorbs most. By 5 eV that cross-section has risen further, to 62. The sphere's plasmon needs ε₁ near −3.5 and a small ε₂.", "From 1.24 eV to 2.91 eV, ε₁ is negative for one polarisation and positive for another, and that is the widest of several such stretches. But to count as hyperbolic it has to be larger in size than ε₂ in both, and no such range is 0.05 eV wide. Within that stretch it comes nearest at 2.20 eV, where ε is 6.8 + 7.9i along a, −4.9 + 8.6i along b and −5.5 + 9.1i along c.", "The remaining notes are on the crystal's structure and ground state.", "The crystal lies 7 meV per atom above another structure of this formula, one from our own calculations in space group C2/m."]}, "run_times": {"this_property": ["r²SCAN single point with independent-particle optics (12 atoms, 192 k-points, 96-point k-mesh for the optics, 188 bands, k·p interpolation between the k-points): 2.5 min on 4 vCPUs (AMD EPYC)."]}}